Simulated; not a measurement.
{"formula": "Y2ZnS4", "space_group": "Fd-3m", "property": "quasiparticle band gap", "method": {"name": "G₀W₀ from r²SCAN, without phonons or spin–orbit coupling, but for the values that name the coupling", "program": "dft", "known_error": "In our tests on 44 semiconductors without heavy atoms, none an oxide, G₀W₀ from r²SCAN missed the measured band gap by 0.15 eV on average, and was more often too wide."}, "notes": ["For the gap with spin–orbit coupling, each band edge is moved as the coupling moves it in r²SCAN.", "Excitons absorb light below this gap: by some tens of meV in a covalent semiconductor, by up to several tenths of an eV in an oxide, and by 1 to 4 eV where molecular ions or separate groups, such as NO₂⁻ or VO₄³⁻, hold them.", "The DFT code gives the quasiparticle levels, and our own scripts extrapolate them in plane waves and k-points and interpolate them onto a denser mesh of k-points.", "The remaining notes are on the crystal's structure and ground state.", "A real form can lie above another if it is made at high pressure or temperature. DFT can also misrank two forms, as r²SCAN puts rutile above anatase, and hcp Co above bcc."], "caution": "Some of these results are doubtful; see the notes after them.", "structure": {"origin_choice": 2, "cell": {"a": 10.974}, "sites": [["Y", "16c", 0, 0, 0], ["Zn", "8b", 0.375, 0.375, 0.375], ["S", "32e", 0.2489, 0.2489, 0.2489]], "relaxed_in": "r²SCAN", "starting_structure": "a calculated one from the Materials Project"}, "values": {"band_gap_eV": 2.19, "gap_type": "direct", "valence_top_at": "Γ", "conduction_bottom_at": "Γ", "least_direct_gap_eV": 2.19, "numerical_error_eV": 0.06, "quasiparticle_weight_at_valence_top": 0.77, "quasiparticle_weight_at_conduction_bottom": 0.8, "gap_between_the_same_states_in_r²SCAN_eV": 1.09, "gap_between_the_same_states_with_bare_exchange_eV": 7.9, "band_gap_with_spin_orbit_eV": 2.16, "least_direct_gap_with_spin_orbit_eV": 2.16}, "ground_state": {"method": "r²SCAN", "program": "dft", "energy_above_hull_meV_per_atom": 59, "band_gap_eV": 1.09, "magnetic_order": "none"}, "notes_on_the_results": {"notes": ["Those differ slightly, which adds to the error of any difference between the runs, and can by itself fail a check.", "On 27 k-points, with the screening and the empty bands cut off at 100 eV, G₀W₀'s gap is an unconverged 2.01 eV. Extrapolating the mesh, from 16 and 27 points, changes that by +0.01 eV. Extrapolating the basis, by runs with harder PAW files and cutoffs of up to 260 eV on a coarser mesh, and by a remainder that is fitted to higher cutoffs in small cells, changes it by +0.16 eV. The numerical error is about ±0.06 eV, mostly from the basis.", "G₀W₀ more than doubles r²SCAN's gap, so it depends more than usual on that start. In our tests on 14 such crystals, a start from HSE06 gave 0.1 to 1.3 eV more, with a median of 0.45.", "The remaining notes are on the crystal's structure and ground state.", "Another structure of this formula, one from the Materials Project in space group Pnma, lies 42 meV per atom below the crystal."]}, "run_times": {"this_property": ["G₀W₀@r²SCAN quasiparticle energies with their ground state, 3 runs (14 atoms, 808 bands, 100 eV screening cutoff): from 9 s (1 k-point) to 39 s (3×3×3 k-mesh) on 4 vCPUs (AMD EPYC), summing to 75 s.", "G₀W₀@r²SCAN quasiparticle energies with their ground state, 2 runs (14 atoms, 1 k-point): 61 s (873 bands, 105 eV screening cutoff) and 2.5 min (1,656 bands, 165 eV screening cutoff) on 4 vCPUs (AMD EPYC).", "G₀W₀@r²SCAN quasiparticle energies with their ground state (14 atoms, 1 k-point, 3,211 bands, 260 eV screening cutoff): 7.1 min on 16 vCPUs (Intel Xeon).", "r²SCAN single point with band energies (14 atoms, 3×3×3 k-mesh, bands at 4 k-points): 6 s on 4 vCPUs (AMD EPYC).", "r²SCAN+SOC single point with band energies (14 atoms, 3×3×3 k-mesh, with a search for the band edges over many further k-points): 9 s on 16 vCPUs (AMD EPYC).", "Together these used 2.3 vCPU-hours."]}}